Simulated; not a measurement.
{"formula": "CuCd2TeO6", "space_group": "C2/m", "property": "magnetic ground state among collinear orders", "method": {"name": "r²SCAN", "program": "dft", "known_error": "On insulators without a U in our tests, it told rightly whether a magnet has a net moment or is an antiferromagnet in 124 of 135, missed measured ordered moments by 0.4 μB on average, and gave an order to 9 of 22 that really have none. Its competing phases and elements may have used any of our builds. Put on one zero, their energies agreed within 0.13 meV per atom in nine of ten, but about one magnetic run in fifty ended in another state."}, "notes": ["The moments are spins alone, and a site's is that within a sphere whose radius is about 0.4 of its atom's shortest bond.", "A label such as O2 counts that element's sites, in the structure's order.", "The values with spin–orbit coupling rest on a further run, with no atom moved and the spins started along c. All the others leave it out."], "caution": "Some of these results are doubtful; see the notes after them.", "values": {"magnetic_order": "antiferromagnetic", "kind_of_order_is_decided_in_this_method": true, "net_moment_μB_per_formula_unit": 0.0, "site_moments_μB": {"Cu": [0.66, -0.66], "O2": [0.06, -0.06]}, "with_spin_orbit": {"sizes_of_spin_moments_μB": {"Cu": 0.66}}, "without_it_on_the_same_k_points": {"sizes_of_spin_moments_μB": {"Cu": 0.66}}, "list_of_orders": [{"order": "the ground state's order (spins opposed in all of the Cu–Cu pairs at 5.14 Å, all at 5.35 Å and half at 5.72 Å)", "energy_meV_per_magnetic_atom": -14.9}, {"order": "spins opposed in none of the Cu–Cu pairs at 5.14 Å, all at 5.35 Å and half at 5.72 Å", "energy_meV_per_magnetic_atom": -13.5}, {"order": "spins opposed in all of the Cu–Cu pairs at 5.14 Å, none at 5.35 Å and all at 5.72 Å", "energy_meV_per_magnetic_atom": -1.4}, {"order": "spins opposed in all of the Cu–Cu pairs at 5.14 Å, none at 5.35 Å and none at 5.72 Å", "energy_meV_per_magnetic_atom": -0.5}, {"order": "parallel spins", "energy_meV_per_magnetic_atom": 0}]}, "structure": {"cell": {"a": 10.122, "b": 5.349, "c": 5.144, "beta": 120.3}, "sites": [["Cu", "2a", 0, 0, 0], ["Cd", "4i", 0.2467, 0, 0.7122], ["Te", "2d", 0, 0.5, 0.5], ["O", "4i", 0.2963, 0, 0.1691], ["O", "8j", 0.0715, 0.2476, 0.3232]], "relaxed_in": "r²SCAN", "starting_structure": "a calculated one from the Alexandria database"}, "ground_state": {"method": "r²SCAN", "program": "dft", "energy_above_hull_meV_per_atom": 26}, "notes_on_the_results": {"notes": ["By their coarse meshes of k-points, the list's energies can be several meV off.", "Spins are opposed in all of the Cu–Cu pairs at 5.14 Å and in all at 5.35 Å. The spins form alternating (1 1 −1) layers, 3.7 Å apart.", "This is the lowest state found from seven collinear starts. The list's distances and energies, per Cu, are from rougher runs with fewer k-points, on the structure relaxed from parallel spins. With the full k-points, and relaxed only where that promised a gain, this state lies 15.0 meV per Cu below parallel spins. Relaxing this order promised next to no gain, so its structure is the one to which the parallel start relaxed. The list leaves out further states, from +1.2 up.", "Without a U, the gap in r²SCAN of a compound with moments on an open d shell can be several times too narrow."]}}